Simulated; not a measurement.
{"formula": "V4O9", "space_group": "Pnma", "property": "electric field gradients and quadrupole couplings", "method": {"name": "r²SCAN+U (U = 1 eV on V)", "program": "dft", "known_error": "In our tests on 74 crystals, none a known magnet or with a U, 83 quadrupole couplings lay typically 10% from the measured ones, but small ones can be far off, and in four salts with nearly degenerate d orbitals Fe's Mössbauer splittings were mostly 1.6 to 3 times too large."}, "notes": ["The gradients are for atoms at rest. Vzz is the tensor's principal value of largest size. A coupling is the size of eQVzz/h, for the isotope's tabulated quadrupole moment Q (Stone, IAEA, INDC(NDS)-0833, 2021). A site's number counts its element's sites in the structure's order.", "The gradients are those of the magnetic state, whose order, uneven filling of the orbitals or slight distortion can give a site a gradient or an asymmetry that the structure's symmetry forbids. Where it makes a site's atoms differ, the largest is given. An NQR line leaves out the hyperfine field of that order, which would split it.", "The remaining notes are on the crystal's structure and ground state.", "r²SCAN+U can choose the wrong magnetic order, or give one to a crystal that really has none.", "A U can give moments to a compound with one d electron that really has none, as it does the metal SrVO₃, and VO₂, whose ions really pair."], "caution": "Some of these results are doubtful; see the notes after them.", "structure": {"cell": {"a": 17.733, "b": 3.624, "c": 9.398}, "sites": [["V", "4c", 0.0067, 0.25, 0.2292], ["V", "4c", 0.1838, 0.25, 0.0447], ["V", "4c", 0.3334, 0.25, 0.2951], ["V", "4c", 0.4194, 0.25, 0.96], ["O", "4c", 0.0511, 0.25, 0.4501], ["O", "4c", 0.1073, 0.25, 0.1423], ["O", "4c", 0.1558, 0.25, 0.8425], ["O", "4c", 0.2609, 0.25, 0.1851], ["O", "4c", 0.2978, 0.25, 0.4875], ["O", "4c", 0.3338, 0.25, 0.9145], ["O", "4c", 0.4116, 0.25, 0.1564], ["O", "4c", 0.454, 0.25, 0.4089], ["O", "4c", 0.4761, 0.25, 0.7761]], "relaxed_in": "r²SCAN+U (U = 1 eV on V)", "starting_structure": "a measured one from the Crystallography Open Database"}, "values": {"sites": {"V1": {"Vzz_1e21_V_per_m2": 4.53, "asymmetry": 0.66, "Vzz_axis": "at 78° to its shortest bond (to O)", "isotope": "51V", "quadrupole_coupling_size_MHz": 5.7, "highest_NQR_line_MHz": 1.17}, "V2": {"Vzz_1e21_V_per_m2": 8.87, "asymmetry": 0.31, "Vzz_axis": "towards a neighbouring O", "isotope": "51V", "quadrupole_coupling_size_MHz": 11.1, "highest_NQR_line_MHz": 2.37}, "V3": {"Vzz_1e21_V_per_m2": 5.36, "asymmetry": 0.47, "Vzz_axis": "at 17° to its shortest bond (to O)", "isotope": "51V", "quadrupole_coupling_size_MHz": 6.74, "highest_NQR_line_MHz": 1.41}, "V4": {"Vzz_1e21_V_per_m2": -1.28, "asymmetry": 0.53, "Vzz_axis": "along b", "isotope": "51V", "quadrupole_coupling_size_MHz": 1.6, "highest_NQR_line_MHz": 0.334}, "O1": {"Vzz_1e21_V_per_m2": 4.43, "asymmetry": 0.61, "isotope": "17O", "quadrupole_coupling_size_MHz": 2.74, "highest_NQR_line_MHz": 0.774}, "O2": {"Vzz_1e21_V_per_m2": 2.85, "asymmetry": 0.25, "isotope": "17O", "quadrupole_coupling_size_MHz": 1.76, "highest_NQR_line_MHz": 0.523}, "O3": {"Vzz_1e21_V_per_m2": -3.87, "asymmetry": 0.58, "isotope": "17O", "quadrupole_coupling_size_MHz": 2.39, "highest_NQR_line_MHz": 0.679}, "O4": {"Vzz_1e21_V_per_m2": 2.31, "asymmetry": 0.44, "isotope": "17O", "quadrupole_coupling_size_MHz": 1.43, "highest_NQR_line_MHz": 0.415}, "O5": {"Vzz_1e21_V_per_m2": -3.26, "asymmetry": 0.64, "isotope": "17O", "quadrupole_coupling_size_MHz": 2.02, "highest_NQR_line_MHz": 0.567}, "O6": {"Vzz_1e21_V_per_m2": -1.52, "asymmetry": 0.73, "isotope": "17O", "quadrupole_coupling_size_MHz": 0.943, "highest_NQR_line_MHz": 0.261}, "O7": {"Vzz_1e21_V_per_m2": 2.12, "asymmetry": 0.52, "isotope": "17O", "quadrupole_coupling_size_MHz": 1.31, "highest_NQR_line_MHz": 0.376}, "O8": {"Vzz_1e21_V_per_m2": -2.82, "asymmetry": 0.98, "isotope": "17O", "quadrupole_coupling_size_MHz": 1.75, "highest_NQR_line_MHz": 0.464}, "O9": {"Vzz_1e21_V_per_m2": -2.91, "asymmetry": 0.95, "isotope": "17O", "quadrupole_coupling_size_MHz": 1.8, "highest_NQR_line_MHz": 0.481}}}, "ground_state": {"method": "r²SCAN+U", "program": "dft", "energy_above_hull_meV_per_atom": 9, "magnetic_order": "ferromagnetic", "kind_of_order_is_decided_in_this_method": false}, "notes_on_the_results": {"notes": ["By Löwdin's projections, V1's d orbitals hold 3.20 electrons, and dxy + dx²−y² − (dxz + dyz)/2 − dz² is +0.07, with z along the axis of Vzz; V2's d orbitals hold 3.21 electrons, and dxy + dx²−y² − (dxz + dyz)/2 − dz² is +0.38, with z along the axis of Vzz; V3's d orbitals hold 3.19 electrons, and dxy + dx²−y² − (dxz + dyz)/2 − dz² is +0.07, with z along the axis of Vzz. These counts move charge from anions to cations, so they compare only between sites with like neighbours, and to about 0.03 electron. A positive imbalance makes Vzz more positive, but uneven p orbitals, which aren't counted, often outweigh it.", "At O1, O2, O3, O4, O5, O6, O7, O8 and O9, a coarser mesh of k-points may change the gradient by up to a quarter, or by 0.04 × 10²¹ V/m² where it is small.", "Where the asymmetry is near 1, Vzz's sign and axis say little.", "The remaining notes are on the crystal's structure and ground state.", "Started from a learned potential's guess instead, DFT relaxes the crystal into another form, with space group Pnma and 11.74 Å³ per atom, which is 3 meV per atom lower.", "The magnetic order is undecided, since the lowest states are too close to rank with confidence.", "The electrons with a U may settle in several states, and this is the lowest that a search found in this cell.", "The crystal comes out as a metal with its U, which suits insulators: a U favours moments, and an order of charges or orbitals that would open a gap can be missed."]}, "run_times": {"this_property": ["r²SCAN+U single point with electric field gradients, 2 runs (52 atoms, spin-polarised): 88 s (96 k-points) and 1.7 min (160 k-points) on 16 vCPUs (AMD EPYC).", "r²SCAN+U single point (52 atoms, 144 k-points, spin-polarised): 1.8 min on 16 vCPUs (AMD EPYC).", "Together these used 79 vCPU-minutes."]}}